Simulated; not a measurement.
{"formula": "NiRh4Ga3", "space_group": "Pmmm", "property": "electric field gradients and quadrupole couplings", "method": {"name": "r²SCAN", "program": "our DFT code", "known_error": "In our tests on 74 crystals, none a known magnet or with a U, 83 quadrupole couplings lay typically 10% from the measured ones, but small ones can be far off, and in four salts with nearly degenerate d orbitals Fe's Mössbauer splittings were mostly 1.6 to 3 times too large."}, "notes": ["The gradients are for atoms at rest. Vzz is the tensor's principal value of largest size. A coupling is the size of eQVzz/h, for the isotope's tabulated quadrupole moment Q (Stone, IAEA, INDC(NDS)-0833, 2021). A site's number counts its element's sites in the structure's order.", "The gradient at Ni is less sure than the known error says. In our repeats of gradients over 0.3 × 10²¹ V/m² that passed our other checks, our DFT code's and VASP's sizes differed by over a quarter at 17 of 48 sites of Ni and 12 of 44 of Ir, against 4% of all others.", "The gradients are those of the magnetic state, whose order, uneven filling of the orbitals or slight distortion can give a site a gradient or an asymmetry that the structure's symmetry forbids. Where it makes a site's atoms differ, the largest is given. An NQR line leaves out the hyperfine field of that order, which would split it.", "The remaining notes are on the crystal's structure and ground state.", "r²SCAN can give a metal moments that are too large, or that the real one lacks, and can choose the wrong order."], "caution": "Some of these results are doubtful; see the notes after them.", "values": {"sites": {"Ni": {"Vzz_1e21_V_per_m2": -6.61, "asymmetry": 0.12, "isotope": "61Ni", "quadrupole_coupling_size_MHz": 25.9, "highest_NQR_line_MHz": 13.0}, "Rh1": {"Vzz_1e21_V_per_m2": 2.21, "asymmetry": 0.01}, "Rh2": {"Vzz_1e21_V_per_m2": 0.99, "asymmetry": 0.1}, "Rh3": {"Vzz_1e21_V_per_m2": -0.68, "asymmetry": 0.51}, "Ga1": {"Vzz_1e21_V_per_m2": 0.76, "asymmetry": 0.97, "isotope": "69Ga", "quadrupole_coupling_size_MHz": 3.13, "highest_NQR_line_MHz": 1.8}, "Ga2": {"Vzz_1e21_V_per_m2": 0.89, "asymmetry": 0.85, "Vzz_axis": "along a", "isotope": "69Ga", "quadrupole_coupling_size_MHz": 3.68, "highest_NQR_line_MHz": 2.05}}}, "structure": {"cell": {"a": 2.991, "b": 4.202, "c": 8.429}, "sites": [["Ni", "1a", 0, 0, 0], ["Rh", "1f", 0.5, 0.5, 0], ["Rh", "1h", 0.5, 0.5, 0.5], ["Rh", "2s", 0.5, 0, 0.2528], ["Ga", "1c", 0, 0, 0.5], ["Ga", "2r", 0, 0.5, 0.2417]], "relaxed_in": "r²SCAN", "starting_structure": "a calculated one from the Alexandria database"}, "ground_state": {"method": "r²SCAN", "program": "our DFT code", "energy_above_hull_meV_per_atom": 13, "magnetic_order": "ferromagnetic"}, "notes_on_the_results": {"notes": ["By Löwdin's projections, Ga1's p orbital along the axis of Vzz holds 0.72 electrons, and the two across it 0.73 each on average; Ga2's p orbital along the axis of Vzz holds 0.71 electrons, and the two across it 0.77 each on average. These counts move charge from anions to cations, so they compare only between sites with like neighbours, and to about 0.03 electron. In our tests an imbalance of under 0.2 electron followed the gradient poorly.", "At Ni, Rh1, Rh2 and Rh3, a coarser mesh of k-points may change the gradient by up to a quarter, or by 0.04 × 10²¹ V/m² where it is small.", "Where the asymmetry is near 1, Vzz's sign and axis say little.", "The remaining notes are on the crystal's structure and ground state.", "The crystal lies 13 meV per atom above another structure of this formula, one built by analogy with a form of ErRh₄Ga₃, in space group R-3m."]}, "run_times": {"this_property": ["Our DFT code, r²SCAN single point with electric field gradients, 2 runs (8 atoms, spin-polarised): 73 s (1,760 k-points) and 2.3 min (3,640 k-points) on 16 vCPUs.", "Our DFT code, r²SCAN single point (8 atoms, 864 k-points, spin-polarised): 48 s on 16 vCPUs (AMD EPYC).", "Together these used 69 vCPU-minutes."]}}